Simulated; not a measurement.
{"formula": "La5Ni2Te", "space_group": "I4/mcm", "property": "orbital make-up of the electronic states", "method": {"name": "r²SCAN, with Löwdin's projections of the states", "program": "our DFT code", "known_error": "In our tests on 61 crystals, our DFT code and VASP agreed within 0.05 eV on a centre and 1 point on a share nine times in ten, but another choice of orbitals often changes a share by 10 to 60% of itself, and typically moves a centre by 0.1 eV, or by 0.3 for an early metal's d and 0.7 for a metal's p."}, "notes": ["Our DFT code projects the states on free atoms' orbitals, made orthogonal by Löwdin's method, and our own script averages over energy, so counts and shares are approximate.", "A shell's centre is the mean energy of the middle 80% of its filled states, over all its element's atoms, and its marks are the means around their 10% and 90% points. Its count includes its share of the bonds, so a formally empty shell has one too.", "Energies are from the Fermi level, and states are counted down to −12 eV, or −17 for La 5d, Te 5s and Te 5p. A shell may have gaps between its marks, so its centre is a mean and needn't be a level. Weight in a distant band can pull a mark far out, and the centre too.", "Densities of states are of both spins, and are converged to about 5%, except beside narrow peaks and in dips. Those at the Fermi level are averaged over about 0.1 eV, so beside a steep edge they take in its tail.", "The rest of the states lies in shells that aren't named, such as most elements' outer s, or in no orbital, as between the atoms. Most metals' empty p shells aren't projected on, so their neighbours' counts and shares take in part of that weight.", "The d shell of La is wide enough to take in part of the neighbours' states, so its weight in the filled states and at the Fermi level can be too high.", "The f shell of La is empty in the free atom, so its count is mixed in from other states, and its weight in the filled states and at the Fermi level depends much on the projection.", "These states are calculated without spin–orbit coupling, which would split Te 5p."], "caution": "The crystal's structure or ground state is in some doubt; see the notes after the results.", "structure": {"cell": {"a": 8.121, "c": 13.766}, "sites": [["La", "4c", 0, 0, 0], ["La", "16l", 0.147, 0.647, 0.1343], ["Ni", "8h", 0.3365, 0.8365, 0], ["Te", "4a", 0, 0, 0.25]], "relaxed_in": "r²SCAN", "starting_structure": "a calculated one from the Alexandria database"}, "values": {"filled_shells": {"La 5d": {"electrons_per_atom": 2.3, "centre_eV": -1.71, "lower_mark_eV": -3.9, "upper_mark_eV": -0.3}, "La 4f": {"electrons_per_atom": 0.2, "centre_eV": -1.4, "lower_mark_eV": -3.1, "upper_mark_eV": -0.2}, "Ni 3d": {"electrons_per_atom": 8.8, "centre_eV": -2.05, "lower_mark_eV": -2.4, "upper_mark_eV": -1.6}, "Te 5s": {"electrons_per_atom": 1.6, "centre_eV": -12.17, "lower_mark_eV": -12.3, "upper_mark_eV": -11.8}, "Te 5p": {"electrons_per_atom": 4.4, "centre_eV": -4.04, "lower_mark_eV": -4.5, "upper_mark_eV": -2.7}}, "states_at_the_fermi_level_per_eV_per_atom": 0.9, "mean_states_per_eV_per_atom_in_ranges_from_the_fermi_level": {"−1.5 to 0 eV": 0.75, "−0.3 to 0 eV": 0.83, "0 to 0.3 eV": 1.14, "0 to 1.5 eV": 1.38}, "shares_at_the_fermi_level_percent": {"La 5d": 67, "Ni 3d": 11, "La 4f": 8, "Te 5p": 2, "the rest": 12}, "states_at_the_fermi_level_per_eV_per_atom_of_its_element": {"La 5d": 0.96, "La 4f": 0.11, "Ni 3d": 0.41, "Te 5s": 0.027, "Te 5p": 0.11}}, "ground_state": {"method": "r²SCAN", "program": "our DFT code", "energy_above_hull_meV_per_atom": 57, "magnetic_order": "none", "kind_of_order_is_decided_in_this_method": false}, "notes_on_the_results": {"notes": ["Within 1.5 eV of the Fermi level the density of states, per eV and atom and averaged over about 0.1 eV, is highest (1.81) at +0.45 eV. Unaveraged, it is under 0.002, as in a gap or a very light band, from about −1.73 to −1.48 eV.", "The remaining notes are on the crystal's structure and ground state.", "The magnetic order is undecided, since the lowest states are too close to rank with confidence."]}, "run_times": {"this_property": ["Our DFT code, r²SCAN single point with density of states (16 atoms, 5×5×5 k-mesh, 10×10×10 k-mesh for the density of states): 49 s on 16 vCPUs (AMD EPYC)."]}}